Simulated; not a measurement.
{"formula": "CsGeB3O7", "space_group": "Pna2_1", "property": "relaxed structure and ground state", "method": {"name": "PBE+D3", "program": "dft", "in_general": "The crystal is relaxed with density functional theory in a plane-wave PAW code, using PBE+D3, with spin. That is PBE, a GGA functional, with the D3(BJ) correction for dispersion forces. DFT starts from a learned potential's guess (PET-MAD or PET-OMat) where that lies near the starting structure, and from the starting structure too where the guess goes far. A few collinear magnetic orders are tried wherever a moment survives, and the relaxation keeps the starting symmetry unless such an order lowers it. All this is at 0 K, for perfectly ordered crystals, without zero-point energy, spin–orbit coupling or a Hubbard U."}, "structure": {"cell": {"a": 9.63, "b": 9.861, "c": 7.052}, "sites": [["Cs", "4a", 0.0022, 0.1714, 0], ["Ge", "4a", 0.2276, 0.3899, 0.4874], ["B", "4a", 0.0403, 0.7189, 0.9531], ["B", "4a", 0.1515, 0.566, 0.192], ["B", "4a", 0.1734, 0.5101, 0.8618], ["O", "4a", 0.0729, 0.6755, 0.1481], ["O", "4a", 0.0929, 0.6169, 0.8127], ["O", "4a", 0.1025, 0.8529, 0.9142], ["O", "4a", 0.1102, 0.261, 0.4293], ["O", "4a", 0.1856, 0.5491, 0.3809], ["O", "4a", 0.2005, 0.4779, 0.0531], ["O", "4a", 0.2366, 0.4222, 0.7366]], "relaxed_in": "PBE+D3", "starting_structure": "a measured one from the Crystallography Open Database", "before_relaxation": {"space_group": "Pna2_1", "cell": {"a": 9.542, "b": 9.823, "c": 7.009}, "sites": [["Cs", "4a", 0.0035, 0.173, 0], ["Ge", "4a", 0.2301, 0.3904, 0.4883], ["B", "4a", 0.0394, 0.7178, 0.9548], ["B", "4a", 0.1524, 0.5646, 0.1914], ["B", "4a", 0.1749, 0.5109, 0.8611], ["O", "4a", 0.0742, 0.6744, 0.1482], ["O", "4a", 0.0919, 0.6163, 0.8131], ["O", "4a", 0.1014, 0.8522, 0.9145], ["O", "4a", 0.1125, 0.2635, 0.432], ["O", "4a", 0.1875, 0.5469, 0.3796], ["O", "4a", 0.2008, 0.4781, 0.0514], ["O", "4a", 0.2386, 0.4247, 0.7342]]}}, "values": {"volume_Å3_per_atom": 13.95, "density_g_per_cm3": 3.47, "formation_energy_eV_per_atom": -2.259, "band_gap_eV": 4.68, "least_direct_gap_eV": 4.68, "magnetic_order": "none"}, "measured": ["Measured at an unlisted temperature: a = 9.542 Å, b = 9.823 Å and c = 7.009 Å (Kong et al., Inorganic Chemistry, 2008; COD 4306484). The relaxed volume is 1.9% larger. In the measured cell, the relaxed fractional coordinates put every atom within 0.04 Å of its measured place."], "notes_on_the_results": {"notes": ["Relaxed CsGeB₃O₇: space group Pna2_1, 48 atoms in the primitive cell, 13.95 Å³ per atom, 3.47 g/cm³", "Neighbours: Cs has 12 O at 2.99 to 3.89 Å and 1 Ge at 3.81 Å [2 more O at 4.25 to 4.26 Å]. Ge has 4 O (2 at 1.75 and 2 at 1.79 Å) [GeO₄ tetrahedron, angles 106 to 113°]. B1 has 4 O (2 at 1.47, 1 at 1.48 and 1 at 1.50 Å). B2 and B3 have 3 O at 1.35 to 1.41 Å. O1 and O2 have 2 B at 1.35 to 1.50 Å (123 to 124° apart) and 1 Cs at 2.99 to 3.17 Å. O3 and O5 have 1 B at 1.38 to 1.48 Å, 1 Ge at 1.75 to 1.79 Å (B–O–Ge 121 to 124°) and 2 Cs at 3.10 to 3.40 Å. O4 has 1 B at 1.47 Å, 1 Ge at 1.75 Å (B–O–Ge 121°) and 1 Cs at 3.32 Å. O6 has 2 B at 1.39 and 1.41 Å (118° apart) and 2 Cs at 3.28 and 3.59 Å. O7 has 1 B at 1.38 Å, 1 Ge at 1.79 Å (B–O–Ge 136°) and 3 Cs (1 at 3.29, 1 at 3.83 and 1 at 3.89 Å). The shortest Cs–B distance is 3.40 Å.", "Formation energy: −2.259 eV per atom, from bcc Cs (space group Im-3m), Ge (space group Fd-3m), α-rhombohedral B (space group R-3m) and O₂ molecules.", "Magnetism: no moments survive from a start with parallel spins.", "Band gap (PBE+D3): 4.68 eV, direct, at Γ."]}, "run_times": {"this_calculation": ["The learned potential PET-MAD, first guess at the structure, which DFT may not use (48 atoms): 22 s on 4 vCPUs (AMD EPYC).", "PBE+D3 single point (48 atoms, 16 k-points, spin-polarised): 2.9 min on 4 vCPUs (Intel Xeon).", "PBE+D3 single point (48 atoms, 72 k-points): 24 s on 16 vCPUs (AMD EPYC).", "PBE+D3 relaxation (48 atoms, 16 k-points, 6 steps): 35 s on 16 vCPUs (Intel Xeon).", "PBE+D3 single point with band energies (48 atoms, 16 k-points, bands at 47 k-points): 88 s on 16 vCPUs (Intel Xeon).", "PBE+D3 single point with band energies (48 atoms, 16 k-points, bands at 4 k-points): 92 s on 4 vCPUs (Intel Xeon).", "s-dftd3, D3 dispersion energies at several volumes (48 atoms): 1 s on 4 vCPUs (AMD EPYC).", "Together these used 58 vCPU-minutes."]}}